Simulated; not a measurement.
{"material": "amorphous SiO₂/largely crystalline HfO₂ with an oxide layer of 50% Ga and 50% Gd", "family": "dipole layers between amorphous silica and largely crystalline hafnia", "design": {"dopant": "Ga", "codopant": "Gd", "share": 50}, "added_cations_1e14_per_cm2": {"Ga": 3.63, "Gd": 3.63}, "method": "Learned potentials made this structure. NEP89 quenched the two films, and PET-MAD relaxed them, and then, with every mass set to 25 u, melted the middle of the stack at 5000 K, held it at 3200 K for 4.5 ps, cooled it to 1400 K in 9 ps and then to 100 K, and relaxed it. r²SCAN in VASP at 420 eV (PAW, Γ point, dipole correction) then relaxed it for up to 12 steps, towards 0.12 eV/Å. Atoms tagged 0 stayed where the potentials put them, and those tagged 2 moved as one body. A threshold shift is the vacuum step of a blank, which is the same stack with a layer of HfO₂, less this stack's. The learned potential is poor for open 4f shells, so it melted Y in place of Gd, and only the DFT relaxation tells the two apart. There Gd is trivalent, with its 4f electrons held in the core, so their levels are left out of the gap. Our DFT code has no PAW file of Eu, Gd or Yb with 4f in the core, so VASP calculated these cells. The undoped ones are our DFT code's.", "check_against_measurements": "This method missed its check: for six elements, differences between mean shifts were 0.32 V off, where 0.25 was allowed and predicting no change gives 0.44. That supports a large change's direction, and not its size. The other quantities are unchecked. No measured shift was compared for Ga. Measured with Gd alone, in other stacks: about −0.35 V from a cap of unknown dose, though +0.11 V without the gate's silicon overlayer (Caraveo-Frescas et al., Applied Physics Letters, 2012).", "limits": "There is no silicon channel, gate metal or fixed charge, and the layer was put at the interface by hand. The potentials have no explicit long-range electrostatics. PET-MAD's energies favour large dipoles more than r²SCAN's do, so it probably exaggerates differences between layers. The slab's free faces can set its gap. The melt's height is fixed by an assumed volume for each oxide, which the added thickness mostly repeats.", "note": "This is one small glass. Its step scatters from glass to glass by 0.6 to 1.2 V, depending on the layer, so only the mean of many is a prediction. A state's shares are of its weight inside VASP's PAW spheres, and another division would give other shares.", "zero_of_the_shifts": "The blank only adds HfO₂ to HfO₂, which should shift nothing, yet its vacuum step lies 0.26 ± 0.05 V from that of the stack with no layer, for an unknown cause. So the zero of these shifts is unsure by about that much, and those from the blank were mostly more negative than the measured ones. This layer's mean shift is negative from the blank and positive from the stack with no layer, so the calculation doesn't show which way it moves a threshold.", "threshold_shift_of_all_cells_V": {"mean": -0.247, "standard_error": 0.072, "cells": 127, "mean_from_the_stack_with_no_layer": 0.017}, "r2SCAN": {"vacuum_step_hafnia_less_silica_eV": -1.388, "slab_gap_eV": 3.901, "highest_filled_state_shares": {"O": 0.93, "Si": 0.0, "Hf": 0.04, "Ga": 0.01, "Gd": 0.01}, "lowest_empty_state_shares": {"O": 0.42, "Si": 0.02, "Hf": 0.08, "Ga": 0.41, "Gd": 0.08}, "threshold_shift_V": -0.272, "largest_force_left_eV_per_angstrom": 0.257, "dopants": {"Ga": {"effective_coordination_number": 4.04, "oxygen_bond_angstrom": 1.868, "share_of_its_oxygens_on_Si": 0.43, "share_of_its_oxygens_on_Hf": 0.43}, "Gd": {"effective_coordination_number": 5.49, "oxygen_bond_angstrom": 2.316, "share_of_its_oxygens_on_Si": 0.33, "share_of_its_oxygens_on_Hf": 0.67}}, "Si_O_Si_bridges": 42, "oxygens_on_one_Si": 12, "O_O_bonds": 0}, "structure_from_the_learned_potentials": {"cell_angstrom": [10.5, 10.5, 29.0], "elements": "O O O O O O Si O O O O Si O Si O O O O O O Si Si O O O Si O O Si Si O O Si O O O Si Si O O O Si O Si O Si O O O O O Si Si Si O O Si Si O Si O Si O Si O O O Si O O O Si O Hf Hf O O Hf O Hf Hf O O Hf O O Hf O O O O O Hf Hf Hf O O O O O O Hf O Hf O O O Hf O Hf O Hf Hf Hf O O Hf O O O O O O Hf O O O O O O O O Hf O O O Hf Hf O O Hf Hf O O O O O Ga O Ga O O Gd Ga Gd O Ga Gd Gd O O O O O", "tags": "01110010100100101010101110010100001011001011010001100111001001001101110112221122112222222111111122212222122211122111112121111222112112212122211111111111111111111111", "positions_angstrom": [[5.513, 0.102, 5.638], [9.647, 0.74, 9.964], [8.249, 6.299, 12.37], [6.583, 6.812, 10.16], [1.048, 9.253, 6.402], [4.401, 6.578, 8.526], [4.303, 3.832, 9.748], [0.268, 1.223, 5.597], [2.851, 0.913, 13.472], [9.171, 1.807, 7.583], [7.974, 6.078, 5.469], [6.367, 3.226, 11.691], [6.774, 4.021, 6.447], [9.333, 6.546, 8.21], [8.378, 10.009, 11.833], [2.059, 8.61, 8.715], [0.117, 8.954, 10.675], [5.366, 3.629, 8.529], [9.094, 6.312, 9.833], [2.837, 3.448, 9.088], [5.306, 7.597, 9.51], [8.251, 4.642, 6.247], [3.937, 5.181, 10.674], [9.17, 7.25, 19.391], [5.801, 3.496, 13.186], [6.03, 10.327, 8.652], [4.247, 4.987, 6.484], [6.424, 0.174, 10.136], [10.263, 1.562, 8.736], [1.694, 8.698, 10.295], [8.074, 7.434, 7.656], [4.642, 2.486, 6.23], [9.298, 1.867, 5.963], [9.106, 3.44, 5.525], [0.251, 0.486, 12.438], [2.879, 0.58, 6.137], [6.984, 0.348, 11.64], [2.568, 5.788, 11.354], [4.71, 0.629, 8.111], [7.489, 8.835, 5.542], [0.718, 2.537, 13.907], [4.408, 0.924, 6.521], [2.1, 7.26, 10.924], [1.492, 1.514, 12.794], [7.22, 0.104, 7.598], [3.03, 6.916, 14.176], [5.75, 8.758, 8.415], [9.016, 5.047, 7.637], [2.831, 7.26, 6.581], [1.846, 2.321, 11.417], [2.482, 9.937, 10.966], [1.318, 0.357, 6.517], [1.547, 7.996, 7.308], [1.577, 3.348, 10.178], [2.668, 5.805, 12.994], [1.376, 4.788, 10.897], [7.268, 7.373, 6.222], [4.265, 6.544, 6.904], [5.777, 10.386, 12.608], [5.257, 3.793, 6.916], [1.049, 0.831, 8.054], [8.512, 5.539, 13.79], [5.643, 7.14, 6.262], [7.098, 10.354, 5.987], [5.018, 2.868, 10.843], [4.627, 8.32, 10.798], [0.276, 7.023, 7.59], [9.874, 10.285, 11.246], [7.22, 4.421, 10.95], [0.263, 2.976, 9.348], [8.124, 0.929, 5.325], [7.797, 5.954, 10.805], [2.207, 9.967, 20.056], [0.469, 1.882, 23.244], [0.47, 7.137, 23.243], [5.722, 3.035, 23.666], [0.507, 9.997, 18.108], [5.774, 3.422, 18.38], [9.223, 8.287, 23.667], [9.22, 9.722, 22.139], [0.486, 0.905, 19.58], [9.176, 9.98, 19.964], [2.214, 8.285, 23.669], [7.469, 7.138, 23.248], [7.469, 0.633, 21.658], [3.969, 0.633, 21.656], [2.22, 4.471, 22.146], [5.72, 8.286, 23.675], [9.22, 5.844, 23.616], [5.681, 7.272, 19.776], [9.656, 3.453, 16.097], [0.614, 4.831, 17.79], [3.971, 9.596, 12.215], [2.207, 8.719, 18.412], [9.296, 3.456, 18.176], [0.584, 7.484, 17.676], [7.473, 3.359, 21.851], [3.969, 5.884, 21.661], [0.472, 5.876, 21.663], [9.393, 8.729, 16.051], [0.471, 3.35, 21.854], [3.969, 7.135, 23.247], [5.716, 0.595, 23.613], [2.218, 9.72, 22.138], [2.492, 3.298, 16.202], [0.469, 8.6, 21.844], [2.222, 5.842, 23.617], [5.721, 4.475, 22.142], [5.752, 4.723, 20.011], [3.98, 0.854, 19.558], [4.057, 2.243, 17.957], [5.719, 9.723, 22.143], [9.223, 4.473, 22.145], [7.528, 0.835, 19.579], [2.224, 4.739, 19.898], [9.186, 2.029, 19.709], [2.29, 3.415, 18.286], [5.743, 10.031, 19.906], [2.217, 3.032, 23.674], [3.235, 8.39, 13.561], [3.97, 3.358, 21.857], [8.669, 3.91, 13.529], [2.294, 1.992, 19.799], [3.99, 6.195, 19.539], [5.793, 2.007, 19.797], [9.218, 0.592, 23.611], [3.97, 8.606, 21.858], [0.469, 0.626, 21.659], [5.541, 0.311, 16.21], [4.304, 6.452, 14.992], [7.468, 5.885, 21.663], [9.345, 4.728, 19.858], [9.33, 8.818, 18.07], [9.22, 3.034, 23.671], [5.718, 5.844, 23.616], [4.238, 4.854, 17.988], [7.47, 1.889, 23.24], [0.463, 6.086, 19.421], [7.469, 8.607, 21.856], [2.218, 0.59, 23.61], [3.968, 1.885, 23.242], [7.363, 6.201, 19.438], [3.843, 7.521, 17.893], [1.72, 6.815, 15.2], [7.41, 4.708, 18.006], [7.502, 2.174, 17.82], [5.677, 3.427, 16.064], [7.214, 0.906, 16.424], [9.813, 6.079, 14.614], [0.064, 7.465, 15.689], [7.341, 1.923, 11.782], [2.143, 7.264, 19.806], [5.593, 8.922, 18.005], [9.471, 2.521, 14.505], [0.972, 4.51, 15.413], [7.701, 10.135, 17.803], [6.879, 3.516, 14.618], [4.066, 1.844, 15.654], [5.72, 5.864, 16.369], [0.544, 2.326, 18.108], [3.63, 10.124, 17.984], [7.831, 1.755, 14.887], [7.224, 5.448, 14.803], [7.029, 7.286, 17.603]]}, "structure_after_r2SCAN": {"cell_angstrom": [10.5, 10.5, 29.0], "elements": "O O O O O O Si O O O O Si O Si O O O O O O Si Si O O O Si O O Si Si O O Si O O O Si Si O O O Si O Si O Si O O O O O Si Si Si O O Si Si O Si O Si O Si O O O Si O O O Si O Hf Hf O O Hf O Hf Hf O O Hf O O Hf O O O O O Hf Hf Hf O O O O O O Hf O Hf O O O Hf O Hf O Hf Hf Hf O O Hf O O O O O O Hf O O O O O O O O Hf O O O Hf Hf O O Hf Hf O O O O O Ga O Ga O O Gd Ga Gd O Ga Gd Gd O O O O O", "tags": "01110010100100101010101110010100001011001011010001100111001001001101110112221122112222222111111122212222122211122111112121111222112112212122211111111111111111111111", "positions_angstrom": [[5.513, 0.102, 5.638], [9.704, 0.706, 9.963], [8.363, 6.406, 12.234], [6.615, 6.801, 10.091], [1.048, 9.253, 6.402], [4.401, 6.578, 8.526], [4.309, 3.794, 9.74], [0.268, 1.223, 5.597], [3.081, 0.821, 13.214], [9.171, 1.807, 7.583], [7.974, 6.078, 5.469], [6.432, 3.195, 11.614], [6.774, 4.021, 6.447], [9.333, 6.546, 8.21], [8.439, 9.999, 11.825], [2.059, 8.61, 8.715], [0.159, 8.896, 10.687], [5.366, 3.629, 8.529], [9.137, 6.304, 9.807], [2.837, 3.448, 9.088], [5.326, 7.585, 9.485], [8.251, 4.642, 6.247], [3.987, 5.153, 10.633], [9.695, 7.22, 19.153], [5.963, 3.347, 13.169], [6.03, 10.327, 8.652], [4.247, 4.987, 6.484], [6.421, 0.121, 10.149], [10.263, 1.562, 8.736], [1.735, 8.648, 10.299], [8.074, 7.434, 7.656], [4.642, 2.486, 6.23], [9.298, 1.867, 5.963], [9.106, 3.44, 5.525], [0.352, 0.446, 12.405], [2.879, 0.58, 6.137], [7.068, 0.359, 11.615], [2.618, 5.732, 11.312], [4.71, 0.629, 8.111], [7.489, 8.835, 5.542], [1.074, 2.533, 13.648], [4.408, 0.924, 6.521], [2.132, 7.19, 10.879], [1.69, 1.402, 12.592], [7.22, 0.104, 7.598], [3.382, 6.885, 14.008], [5.75, 8.758, 8.415], [9.016, 5.047, 7.637], [2.831, 7.26, 6.581], [1.955, 2.152, 11.188], [2.529, 9.881, 10.958], [1.318, 0.357, 6.517], [1.547, 7.996, 7.308], [1.581, 3.311, 10.132], [2.814, 5.746, 12.936], [1.419, 4.695, 10.963], [7.268, 7.373, 6.222], [4.265, 6.544, 6.904], [5.871, 10.472, 12.626], [5.257, 3.793, 6.916], [1.049, 0.831, 8.054], [8.874, 5.613, 13.55], [5.643, 7.14, 6.262], [7.098, 10.354, 5.987], [5.04, 2.834, 10.839], [4.674, 8.294, 10.783], [0.276, 7.023, 7.59], [9.936, 10.24, 11.236], [7.222, 4.454, 10.94], [0.236, 2.995, 9.33], [8.124, 0.929, 5.325], [7.828, 5.971, 10.746], [2.682, 9.914, 19.601], [0.94, 1.842, 22.774], [0.941, 7.097, 22.772], [6.193, 2.995, 23.195], [0.967, 9.931, 17.678], [6.228, 3.408, 17.995], [9.694, 8.247, 23.197], [9.691, 9.682, 21.668], [0.942, 0.843, 19.098], [9.614, 9.936, 19.511], [2.685, 8.245, 23.198], [7.94, 7.098, 22.777], [7.94, 0.593, 21.187], [4.44, 0.593, 21.185], [2.691, 4.431, 21.675], [6.191, 8.246, 23.204], [9.691, 5.804, 23.146], [6.155, 7.192, 19.199], [9.996, 3.536, 15.724], [1.092, 4.786, 17.393], [4.091, 9.645, 12.144], [2.641, 8.701, 17.952], [9.767, 3.435, 17.773], [0.919, 7.433, 17.329], [7.944, 3.319, 21.381], [4.44, 5.844, 21.19], [0.944, 5.836, 21.192], [9.863, 8.81, 15.656], [0.942, 3.31, 21.383], [4.44, 7.095, 22.776], [6.188, 0.555, 23.142], [2.689, 9.68, 21.667], [2.972, 3.282, 15.79], [0.94, 8.56, 21.374], [2.693, 5.803, 23.147], [6.192, 4.436, 21.671], [6.195, 4.688, 19.596], [4.431, 0.825, 19.1], [4.52, 2.233, 17.559], [6.19, 9.683, 21.673], [9.694, 4.433, 21.674], [8.004, 0.839, 19.15], [2.697, 4.694, 19.475], [9.666, 1.989, 19.274], [2.751, 3.368, 17.864], [6.204, 9.989, 19.454], [2.688, 2.992, 23.203], [3.44, 8.388, 13.454], [4.441, 3.318, 21.386], [9.0, 3.989, 13.194], [2.735, 1.932, 19.334], [4.426, 6.167, 19.101], [6.259, 1.952, 19.363], [9.689, 0.552, 23.141], [4.441, 8.566, 21.388], [0.94, 0.586, 21.189], [5.995, 0.353, 15.862], [4.771, 6.41, 14.569], [7.939, 5.845, 21.193], [9.804, 4.691, 19.43], [9.656, 8.706, 17.691], [9.691, 2.994, 23.2], [6.189, 5.804, 23.145], [4.646, 4.819, 17.6], [7.941, 1.849, 22.77], [0.926, 6.058, 19.009], [7.94, 8.567, 21.386], [2.689, 0.55, 23.139], [4.44, 1.845, 22.771], [7.903, 6.191, 19.058], [4.334, 7.474, 17.398], [2.18, 6.802, 15.121], [7.839, 4.768, 17.624], [7.97, 2.223, 17.43], [6.132, 3.516, 15.823], [7.682, 0.929, 16.048], [10.248, 6.147, 14.229], [0.48, 7.484, 15.37], [7.456, 1.933, 11.61], [2.618, 7.231, 19.321], [6.072, 8.961, 17.534], [9.826, 2.578, 14.154], [1.417, 4.522, 15.055], [8.189, 10.194, 17.386], [7.316, 3.583, 14.385], [4.606, 1.946, 15.115], [6.076, 5.937, 16.127], [0.986, 2.287, 17.648], [4.066, 10.083, 17.548], [8.21, 1.788, 14.502], [7.655, 5.479, 14.624], [7.856, 7.48, 17.323]]}, "run_times": ["melt and quench of 2 cells with the learned potential PET-MAD, 64 runs (164 atoms): 2,057 to 6,006 s each on 4 vCPUs (AMD EPYC, Intel Xeon).", "r²SCAN relaxation in VASP, 128 runs (164 atoms): 803 to 10,857 s each on 16 vCPUs (AMD EPYC, Intel Xeon).", "HSE06 single point in VASP, 4 runs (164 atoms): 1,574 to 2,315 s each on 16 vCPUs (AMD EPYC, Intel Xeon)."]}